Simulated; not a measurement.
{"formula": "K2Nd(NO3)5·2H2O", "space_group": "Fdd2", "property": "orbital make-up of the electronic states", "method": {"name": "r²SCAN, with Löwdin's projections of the states", "program": "our DFT code", "known_error": "In our tests on 61 crystals, our DFT code and VASP agreed within 0.05 eV on a centre and 1 point on a share nine times in ten, but another choice of orbitals often changes a share by 10 to 60% of itself, and typically moves a centre by 0.1 eV, or by 0.3 for an early metal's d and 0.7 for a metal's p."}, "notes": ["Our DFT code projects the states on free atoms' orbitals, made orthogonal by Löwdin's method, and our own script averages over energy, so counts and shares are approximate.", "A shell's centre is the mean energy of the middle 80% of its filled states, over all its element's atoms, and its marks are the means around their 10% and 90% points. Its count includes its share of the bonds, so a formally empty shell has one too.", "What a shell has below the lowest energy that is counted, as in the 2s bands of N, O and F, is left out, so its count can be short.", "Energies are from the valence-band top, and states are counted down to −12 eV, or −17 for K 3p. A shell may have gaps between its marks, so its centre is a mean and needn't be a level. Weight in a distant band can pull a mark far out, and the centre too.", "The shares of the highest filled and the lowest empty state are means over any states that are degenerate with them. Those within 0.3 eV can differ, since a flatter band nearby can outweigh that state.", "The rest of the states lies in shells that aren't named, such as most elements' outer s, or in no orbital, as between the atoms. Most metals' empty p shells aren't projected on, so their neighbours' counts and shares take in part of that weight.", "The d shell of Nd is wide enough to take in part of the neighbours' states, so its weight in the filled states can be too high.", "The remaining notes are on the crystal's structure and ground state.", "Nd is calculated as trivalent, with its 4f electrons held in the core, so their moment and levels are left out. Its PAW file is pslibrary's, regenerated with an added f projector that was set by agreement with VASP.", "The gap in r²SCAN is usually too narrow, but the 4f levels that are left out, above all Pr's and Tb's, can really lie inside a wide gap, and make the real one narrower still."], "structure": {"cell": {"a": 11.202, "b": 21.241, "c": 12.25}, "sites": [["K", "16b", 0.057, 0.1019, 0], ["Nd", "8a", 0, 0, 0.5156], ["N", "8a", 0, 0, 0.7678], ["N", "16b", 0.0106, 0.24, 0.3253], ["N", "16b", 0.0571, 0.0742, 0.3084], ["H", "16b", 0.0364, 0.3543, 0.9734], ["H", "16b", 0.0651, 0.141, 0.5558], ["O", "8a", 0, 0, 0.8685], ["O", "16b", 0.012, 0.3777, 0.0379], ["O", "16b", 0.0294, 0.2114, 0.7775], ["O", "16b", 0.0437, 0.4549, 0.2141], ["O", "16b", 0.0487, 0.4394, 0.8373], ["O", "16b", 0.0667, 0.2999, 0.8566], ["O", "16b", 0.0772, 0.1019, 0.2222], ["O", "16b", 0.1172, 0.232, 0.3407], ["O", "16b", 0.1101, 0.3085, 0.6219]], "relaxed_in": "r²SCAN", "starting_structure": "a calculated one from the Materials Project"}, "values": {"filled_shells": {"K 3p": {"electrons_per_atom": 6.0, "centre_eV": -10.99, "lower_mark_eV": -11.1, "upper_mark_eV": -10.6}, "Nd 5d": {"electrons_per_atom": 1.1, "centre_eV": -3.49, "lower_mark_eV": -8.3, "upper_mark_eV": -0.4}, "N 2p": {"electrons_per_atom": 1.8, "centre_eV": -7.53, "lower_mark_eV": -8.0, "upper_mark_eV": -7.0}, "H 1s": {"electrons_per_atom": 0.4, "centre_eV": -6.47, "lower_mark_eV": -8.5, "upper_mark_eV": -3.8}, "O 2p": {"electrons_per_atom": 4.5, "centre_eV": -2.99, "lower_mark_eV": -7.9, "upper_mark_eV": -0.5}}, "shares_within_0.3_eV_of_the_valence_band_top_percent": {"O 2p": 98, "Nd 5d": 1, "the rest": 1}, "shares_within_0.3_eV_of_the_conduction_band_bottom_percent": {"O 2p": 55, "N 2p": 38, "Nd 5d": 2, "the rest": 5}, "shares_of_the_highest_filled_state_percent": {"O 2p": 98, "Nd 5d": 1, "the rest": 1}, "shares_of_the_lowest_empty_state_percent": {"O 2p": 53, "N 2p": 38, "Nd 5d": 3, "the rest": 6}}, "ground_state": {"method": "r²SCAN", "program": "our DFT code", "energy_above_hull_meV_per_atom": 0, "magnetic_order_without_4f_moments": "none"}, "notes_on_the_results": {"notes": ["The highest energy at which K 3p holds most of the states is −10.92 eV, and the next band begins 0.90 eV above that."]}, "run_times": {"this_property": ["Our DFT code, r²SCAN single point with density of states (58 atoms, 4×4×4 k-mesh, 8×8×8 k-mesh for the density of states): 5.3 min on 16 vCPUs (AMD EPYC)."]}}